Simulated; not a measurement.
{"formula": "Sc2Mg2Cu2AuZn", "space_group": "P-4m2", "property": "orbital make-up of the electronic states", "method": {"name": "r²SCAN, with Löwdin's projections of the states", "program": "our DFT code", "known_error": "In our tests on 61 crystals, our DFT code and VASP agreed within 0.05 eV on a centre and 1 point on a share nine times in ten, but another choice of orbitals often changes a share by 10 to 60% of itself, and typically moves a centre by 0.1 eV, or by 0.3 for an early metal's d and 0.7 for a metal's p."}, "notes": ["Our DFT code projects the states on free atoms' orbitals, made orthogonal by Löwdin's method, and our own script averages over energy, so counts and shares are approximate.", "A shell's centre is the mean energy of the middle 80% of its filled states, over all its element's atoms, and its marks are the means around their 10% and 90% points. Its count includes its share of the bonds, so a formally empty shell has one too.", "In our tests against measurement (in arXiv:1505.05245 and arXiv:2007.11150), r²SCAN put the d states of Zn and Cd 1.6 to 3.2 eV too high.", "Energies are from the Fermi level, and states are counted down to −12 eV, or −17 for Sc 3d and Zn 3d. A shell may have gaps between its marks, so its centre is a mean and needn't be a level. Weight in a distant band can pull a mark far out, and the centre too.", "Densities of states are of both spins, and are converged to about 5%, except beside narrow peaks and in dips. Those at the Fermi level are averaged over about 0.1 eV, so beside a steep edge they take in its tail.", "The rest of the states lies in shells that aren't named, such as most elements' outer s, or in no orbital, as between the atoms. Most metals' empty p shells aren't projected on, so their neighbours' counts and shares take in part of that weight.", "The d shell of Sc is wide enough to take in part of the neighbours' states, so its weight in the filled states and at the Fermi level can be too high.", "These states are calculated without spin–orbit coupling, which would split Au 5d."], "structure": {"cell": {"a": 4.575, "c": 6.485}, "sites": [["Sc", "2g", 0, 0.5, 0.2514], ["Mg", "2g", 0, 0.5, 0.7481], ["Cu", "1a", 0, 0, 0], ["Cu", "1c", 0.5, 0.5, 0.5], ["Au", "1b", 0.5, 0.5, 0], ["Zn", "1d", 0, 0, 0.5]], "relaxed_in": "r²SCAN", "starting_structure": "a calculated one from the Open Quantum Materials Database"}, "values": {"filled_shells": {"Sc 3d": {"electrons_per_atom": 2.2, "centre_eV": -1.82, "lower_mark_eV": -5.0, "upper_mark_eV": -0.2}, "Cu 3d": {"electrons_per_atom": 9.8, "centre_eV": -3.04, "lower_mark_eV": -3.5, "upper_mark_eV": -2.6}, "Au 5d": {"electrons_per_atom": 9.6, "centre_eV": -5.33, "lower_mark_eV": -5.7, "upper_mark_eV": -4.3}, "Zn 3d": {"electrons_per_atom": 10.0, "centre_eV": -7.4, "lower_mark_eV": -7.5, "upper_mark_eV": -7.3}}, "states_at_the_fermi_level_per_eV_per_atom": 0.54, "mean_states_per_eV_per_atom_in_ranges_from_the_fermi_level": {"−1.5 to 0 eV": 0.47, "−0.3 to 0 eV": 0.55, "0 to 0.3 eV": 0.5, "0 to 1.5 eV": 0.38}, "shares_at_the_fermi_level_percent": {"Sc 3d": 55, "Cu 3d": 5, "Au 5d": 2, "the rest": 38}, "states_at_the_fermi_level_per_eV_per_atom_of_its_element": {"Sc 3d": 1.2, "Cu 3d": 0.11, "Au 5d": 0.077, "Zn 3d": 0.012}}, "ground_state": {"method": "r²SCAN", "program": "our DFT code", "energy_above_hull_meV_per_atom": 37, "magnetic_order": "none"}, "notes_on_the_results": {"notes": ["Within 1.5 eV of the Fermi level the density of states, per eV and atom and averaged over about 0.1 eV, is highest (0.58) at −0.40 eV. Within 1.5 eV of the Fermi level it is lowest (0.29) at +0.60 eV."]}, "run_times": {"this_property": ["Our DFT code, r²SCAN single point with density of states (8 atoms, 384 k-points, 1,960-point k-mesh for the density of states): 1.7 min on 4 vCPUs (AMD EPYC)."]}}